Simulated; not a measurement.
{"formula": "Hf3Pd4Sb4", "space_group": "I-42m", "property": "relaxed structure and formation energy", "method": {"name": "r²SCAN", "program": "dft", "known_error": "On compounds other than oxides and halides in our tests, it missed measured formation enthalpies by 0.06 eV per atom and volumes by 1.6% on average. Its competing phases and elements may have used one too. Put on one zero, their energies agreed within 0.13 meV per atom in nine of ten, but about one magnetic run in fifty ended in another state."}, "notes": ["A learned potential took the relaxation's first steps, and DFT finished it. No distortion of lower symmetry was looked for, except any that an order of spins or orbitals brings, so the crystal may be unstable against one.", "The values with spin–orbit coupling rest on a further run, with no atom moved. All the others leave it out.", "The hull is built from a list of measured and predicted phases of these elements, in the same method. Most of those were relaxed by a learned potential and then loosely by DFT, which in a few left the potential's cell as it was.", "In our tests the cohesive energies of 22 transition metals missed by 0.4 eV per atom on average, and a compound carries its elements' errors in proportion.", "A label such as Hf1 counts that element's sites, in the structure's order.", "Our list of phases has no other structure of this formula, so none was compared."], "caution": "Some of these results are doubtful; see the notes after them.", "structure": {"cell": {"a": 6.326, "c": 12.442}, "sites": [["Hf", "2a", 0, 0, 0], ["Hf", "4d", 0, 0.5, 0.25], ["Pd", "8i", 0.2393, 0.2393, 0.1292], ["Sb", "4c", 0, 0.5, 0], ["Sb", "4e", 0, 0, 0.2608]], "relaxed_in": "r²SCAN", "before_relaxation": {"source": "a calculated one from the Open Quantum Materials Database", "space_group": "I-42m", "cell": {"a": 6.321, "c": 12.505}, "sites": [["Hf", "2a", 0, 0, 0], ["Hf", "4d", 0, 0.5, 0.25], ["Pd", "8i", 0.2404, 0.2404, 0.1286], ["Sb", "4c", 0, 0.5, 0], ["Sb", "4e", 0, 0, 0.2611]]}}, "values": {"formation_energy_eV_per_atom": -0.753, "energy_above_hull_meV_per_atom": 0, "cohesive_energy_eV_per_atom": 4.9, "band_gap_eV": 0.67, "gap_is_direct": false, "least_direct_gap_eV": 1.11, "density_g_per_cm3": 9.66, "volume_Å3_per_atom": 22.63, "magnetic_order": "none", "formation_energy_with_spin_orbit_eV_per_atom": -0.75, "band_gap_with_spin_orbit_eV": 0.67, "least_direct_gap_with_spin_orbit_eV": 1.06, "dimensions_of_bonding": 3, "is_polar": false, "nearest_neighbours_Å": {"Hf–Pd": 2.68, "Pd–Sb": 2.7}, "neighbours": {"Hf1": "4 Pd at 2.68 Å and 6 Sb (4 at 3.16 and 2 at 3.25 Å)", "Hf2": "4 Pd at 2.70 Å and 6 Sb (2 at 3.11 and 4 at 3.17 Å)", "Pd": "3 Hf (1 at 2.68 and 2 at 2.70 Å) and 4 Sb (2 at 2.70 and 2 at 2.76 Å)", "Sb1": "4 Pd at 2.76 Å and 4 Hf (2 at 3.11 and 2 at 3.16 Å)", "Sb2": "4 Pd at 2.70 Å and 5 Hf (4 at 3.17 and 1 at 3.25 Å)"}, "lowest_mixture_of_other_formulas": [{"formula": "Hf3PdSb7", "space_group": "Pnma", "share_of_atoms": 0.455, "formation_energy_eV_per_atom": -0.472, "structure_is_from": "the Materials Project"}, {"formula": "HfPd3", "space_group": "P6_3/mmc", "share_of_atoms": 0.43, "formation_energy_eV_per_atom": -0.881, "structure_is_from": "the Materials Project"}, {"formula": "Hf5Sb9", "space_group": "P4/n", "share_of_atoms": 0.116, "formation_energy_eV_per_atom": -0.498, "structure_is_from": "the Materials Project"}], "energy_above_that_mixture_meV_per_atom": -102}, "notes_on_the_results": {"notes": ["With a gap as narrow as this crystal's, r²SCAN can put the wrong valley lowest, as it does in Ge.", "The formation energy is relative to hcp Hf, fcc Pd (ferromagnetic in r²SCAN, unlike the real metal; the moments lower it by about 10 meV per atom) and rhombohedral Sb.", "The relaxed crystal is itself among the listed phases, one from OQMD.", "No moments survive from a start with parallel spins.", "The band gap is indirect, from Γ to the zone-boundary point k = (0, 0, 1). The least direct gap lies at a point near k = (0.12, 0.12, 0). Here k is in the reciprocal axes of the conventional cell.", "Without spin–orbit coupling, a narrow gap in r²SCAN of a compound of Sb, Te, Hg or Tl can be too wide as well as too narrow."]}, "run_times": {"relaxation_and_ground_state": ["The learned potential PET-MAD, first guess at the structure, which DFT may not use (11 atoms): 10 s on 4 vCPUs (AMD EPYC).", "r²SCAN single point, 4 runs (11 atoms): from 13 s (75 k-points) to 29 s (6×6×6 k-mesh) on 4 vCPUs (AMD EPYC), summing to 88 s.", "r²SCAN relaxation (11 atoms, 75 k-points, 5 steps): 25 s on 4 vCPUs (AMD EPYC).", "r²SCAN single point with band energies, 3 runs (11 atoms, 5×5×5 k-mesh): from 22 s (bands at 11 k-points) to 46 s (bands at 62 k-points) on 4 vCPUs (AMD EPYC), summing to 94 s.", "r²SCAN+SOC single point with band energies (11 atoms, 75 k-points, bands at 10 k-points): 25 s on 16 vCPUs (AMD EPYC).", "Together these used 21 vCPU-minutes."]}}